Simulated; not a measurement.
{"formula": "Ti2Si2AsSe", "space_group": "P4mm", "property": "orbital make-up of the electronic states", "method": {"name": "r²SCAN, with Löwdin's projections of the states", "program": "our DFT code", "known_error": "In our tests on 61 crystals, our DFT code and VASP agreed within 0.05 eV on a centre and 1 point on a share nine times in ten, but another choice of orbitals often changes a share by 10 to 60% of itself, and typically moves a centre by 0.1 eV, or by 0.3 for an early metal's d and 0.7 for a metal's p."}, "notes": ["Our DFT code projects the states on free atoms' orbitals, made orthogonal by Löwdin's method, and our own script averages over energy, so counts and shares are approximate.", "A shell's centre is the mean energy of the middle 80% of its filled states, over all its element's atoms, and its marks are the means around their 10% and 90% points. Its count includes its share of the bonds, so a formally empty shell has one too.", "Energies are from the Fermi level, and states are counted down to −17 eV. A shell may have gaps between its marks, so its centre is a mean and needn't be a level. Weight in a distant band can pull a mark far out, and the centre too.", "Densities of states are of both spins, and are converged to about 5%, except beside narrow peaks and in dips. Those at the Fermi level are averaged over about 0.1 eV, so beside a steep edge they take in its tail.", "The rest of the states lies in shells that aren't named, such as most elements' outer s, or in no orbital, as between the atoms. Most metals' empty p shells aren't projected on, so their neighbours' counts and shares take in part of that weight.", "These states are calculated without spin–orbit coupling, which would split Se 4p."], "values": {"filled_shells": {"Ti 3d": {"electrons_per_atom": 3.0, "centre_eV": -2.17, "lower_mark_eV": -6.4, "upper_mark_eV": -0.5}, "Si 3p": {"electrons_per_atom": 2.9, "centre_eV": null, "lower_mark_eV": null, "upper_mark_eV": -1.1}, "As 4s": {"electrons_per_atom": 1.7, "centre_eV": -10.8, "lower_mark_eV": -11.8, "upper_mark_eV": -6.8}, "As 4p": {"electrons_per_atom": 3.6, "centre_eV": -2.93, "lower_mark_eV": -6.0, "upper_mark_eV": -0.8}, "Se 4p": {"electrons_per_atom": 4.4, "centre_eV": -4.11, "lower_mark_eV": -6.1, "upper_mark_eV": -1.9}}, "states_at_the_fermi_level_per_eV_per_atom": 0.34, "mean_states_per_eV_per_atom_in_ranges_from_the_fermi_level": {"−1.5 to 0 eV": 0.52, "−0.3 to 0 eV": 0.37, "0 to 0.3 eV": 0.3, "0 to 1.5 eV": 0.33}, "shares_at_the_fermi_level_percent": {"Ti 3d": 55, "As 4p": 18, "Si 3p": 12, "Se 4p": 8, "the rest": 7}, "states_at_the_fermi_level_per_eV_per_atom_of_its_element": {"Ti 3d": 0.56, "Si 3p": 0.12, "As 4s": 0.01, "As 4p": 0.37, "Se 4p": 0.16}}, "structure": {"cell": {"a": 3.483, "c": 7.874}, "sites": [["Ti", "1a", 0, 0, 0], ["Ti", "1b", 0.5, 0.5, 0.4815], ["Si", "2c", 0.5, 0, 0.7409], ["As", "1a", 0, 0, 0.37], ["Se", "1b", 0.5, 0.5, 0.1249]], "relaxed_in": "r²SCAN", "starting_structure": "a calculated one from the Open Quantum Materials Database"}, "ground_state": {"method": "r²SCAN", "program": "our DFT code", "energy_above_hull_meV_per_atom": 43, "magnetic_order": "none"}, "notes_on_the_results": {"notes": ["Part of Si 3p lies far down, among the s bands, which pull its lower mark down to −9.5 eV, and can pull its centre too, which comes out at −4.05 eV, so neither is given as a value.", "Within 1.5 eV of the Fermi level the density of states, per eV and atom and averaged over about 0.1 eV, is highest (0.88) at the upper end of that range. Within 1.5 eV of the Fermi level it is lowest (0.19) at +0.55 eV."]}, "run_times": {"this_property": ["Our DFT code, r²SCAN single point with density of states (6 atoms, 500 k-points, 3,249-point k-mesh for the density of states): 36 s on 4 vCPUs (AMD EPYC)."]}}